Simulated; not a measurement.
{"formula": "Sr5Au2Ga", "space_group": "I4/mcm", "property": "magnetic ground state among collinear orders", "method": {"name": "r²SCAN", "program": "dft", "known_error": "On metals with no moment on V to Ni or in an f shell in our tests, it told rightly whether a magnet has a net moment or is an antiferromagnet in 4 of 7, gave moments to 7 of 18 that have no magnetic order, and made weak magnets' moments several times too large. Its competing phases and elements may have used any of our builds. Put on one zero, their energies agreed within 0.13 meV per atom in nine of ten, but about one magnetic run in fifty ended in another state."}, "notes": ["The moments are spins alone, and a site's is that within a sphere whose radius is about 0.4 of its atom's shortest bond.", "The values with spin–orbit coupling rest on a further run, with no atom moved and the spins started along c. All the others leave it out.", "The polarisation is averaged over about 0.1 eV."], "caution": "Some of these results are doubtful; see the notes after them.", "values": {"magnetic_order": "ferromagnetic", "kind_of_order_is_decided_in_this_method": false, "net_moment_μB_per_formula_unit": 0.25, "magnetisation_T": 0.011, "site_moments_μB": {"Ga": -0.06}, "spin_polarisation_at_fermi_level_percent": 15, "with_spin_orbit": {"net_spin_moment_μB_per_formula_unit": 0.26}, "without_it_on_the_same_k_points": {"net_spin_moment_μB_per_formula_unit": 0.28}}, "structure": {"cell": {"a": 8.389, "c": 15.484}, "sites": [["Sr", "4c", 0, 0, 0], ["Sr", "16l", 0.1718, 0.6718, 0.1419], ["Au", "8h", 0.3764, 0.8764, 0], ["Ga", "4a", 0, 0, 0.25]], "relaxed_in": "r²SCAN", "starting_structure": "a calculated one from the Alexandria database"}, "ground_state": {"method": "r²SCAN", "program": "dft", "energy_above_hull_meV_per_atom": 12}, "notes_on_the_results": {"notes": ["The magnetic order is undecided, since a rougher run with opposed spins, which are slight within the atomic spheres, ended near or below parallel spins and wasn't followed up. The values are for the lowest of the other states. DFT often gives a metal weak moments that the real one lacks, so this one's may not be real.", "No state is clearly lower than this one, of those found from seven collinear starts. One rougher run, whose opposed spins are slight within the atomic spheres, ended level with parallel spins, and isn't counted among the other states."]}}